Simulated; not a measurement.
{"formula": "CdGaPS", "space_group": "R3m", "property": "elastic stiffness", "method": {"name": "r²SCAN, from the stresses under strains of about 1% with the atoms relaxed, at 0 K", "program": "dft", "known_error": "In our tests of r²SCAN on semiconductors and insulators without moments, the bulk modulus was typically 6% from the measured one (167 crystals), and the shear modulus 4%, mostly too high (57)."}, "notes": ["The constants are the independent ones, in Voigt's notation, with x along a and y in the plane of a and b.", "The first three moduli are a polycrystal's, as Hill's means of Reuss's and Voigt's bounds, and they give the sound speeds and the Debye temperature. The hydrostatic bulk modulus is a single crystal's, in the limit of zero pressure. The minimum conductivity is Cahill's estimate of what vibrations alone would carry in the same solid fully disordered, at high temperature, and isn't the crystal's.", "An elastically stable crystal can still have unstable vibrations.", "The remaining notes are on the crystal's structure and ground state.", "The gap in r²SCAN is typically 20 to 30% too narrow, by our tests."], "structure": {"cell": {"a": 3.949, "c": 19.997}, "sites": [["Cd", "3a", 0, 0, 0], ["Ga", "3a", 0, 0, 0.4949], ["P", "3a", 0, 0, 0.1261], ["S", "3a", 0, 0, 0.6112]], "relaxed_in": "r²SCAN", "starting_structure": "a calculated one, made by putting other elements into a structure from the Materials Project or the Crystallography Open Database and relaxing it with the learned potential PET-OMat"}, "values": {"bulk_modulus_GPa": 72.4, "shear_modulus_GPa": 34.3, "young_modulus_GPa": 88.9, "poisson_ratio": 0.3, "elastically_stable": true, "elastic_constants_GPa": {"C11": 121, "C12": 44.3, "C13": 43.3, "C33": 150, "C44": 28.7, "C14": -10.6}, "density_g_per_cm3": 4.52, "hydrostatic_bulk_modulus_GPa": 72.1, "bulk_modulus_bounds_GPa": [72.1, 72.6], "shear_modulus_bounds_GPa": [32.1, 36.6], "universal_anisotropy_index": 0.71, "bulk_over_shear_modulus": 2.11, "young_moduli_along_x_y_z_GPa": [92.6, 92.6, 127], "linear_compressibilities_along_x_y_z_per_TPa": [5.06, 5.06, 3.76], "longitudinal_sound_speed_km_per_s": 5.11, "transverse_sound_speed_km_per_s": 2.75, "mean_sound_speed_km_per_s": 3.08, "debye_temperature_K": 324, "minimum_lattice_thermal_conductivity_W_per_m_K": 0.74}, "ground_state": {"method": "r²SCAN", "program": "dft", "energy_above_hull_meV_per_atom": 39, "magnetic_order": "none"}, "run_times": {"this_property": ["r²SCAN relaxation in a fixed cell for the elastic constants, 4 runs (4 atoms, 242 k-points, 4 steps): 13 to 19 s each on 4 vCPUs (AMD EPYC), summing to 60 s."]}}